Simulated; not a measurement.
{"series": "Responses to fields and strains: AlN with 4 Lu on cation sites, in a cell of 48 formula units, as a film", "what_changes": "the strain", "about": "These values are gathered from the members' own records, and the series may have further members that aren't given here. A pair of members is compared in the methods that have both. The methods disagree on it if two put it in opposite orders, each by more than any stated margin, and it's otherwise too close to tell if one is within that margin. Signs are counted likewise. A percentage is null where the mean size is within the margin. Agreement between methods doesn't show that they're right.", "quantities": [{"quantity": "the wurtzite phase's static permittivity along c", "methods_and_checks": ["DFT, for one domain at 0 K, from structures that the learned potential PET-MAD proposed. Each functional has its own relaxations. Against measurements, the static permittivity of stress-free cells in r²SCAN+rVV10 had errors of −35 to +15% (9 values) in AlN and its alloys."], "members": [{"member": "-3%", "r²SCAN+rVV10": 9.24, "r²SCAN": 9.28, "PBEsol": 9.83, "LDA": 9.59}, {"member": "-2%", "r²SCAN+rVV10": 9.43, "r²SCAN": 9.47, "PBEsol": 10.04, "LDA": 9.79}, {"member": "-1%", "r²SCAN+rVV10": 9.66, "r²SCAN": 9.7, "PBEsol": 10.3, "LDA": 10.04}, {"member": "0%", "r²SCAN+rVV10": 9.93, "r²SCAN": 9.95, "PBEsol": 10.6, "LDA": 10.33}, {"member": "1%", "r²SCAN+rVV10": 10.21, "r²SCAN": 10.23, "PBEsol": 10.94, "LDA": 10.66}, {"member": "2%", "r²SCAN+rVV10": 10.52, "r²SCAN": 10.52, "PBEsol": 11.32, "LDA": 11.04}, {"member": "3%", "r²SCAN+rVV10": 10.84, "r²SCAN": 10.83, "PBEsol": 11.74, "LDA": 11.46}], "agreement": {"margin": 0.05, "all methods": {"on_each_member's_sign": {"agree": 7, "disagree": 0}, "on_each_pair's_order": {"agree": 21, "disagree": 0}}, "r²SCAN against r²SCAN+rVV10": {"on_each_member's_sign": {"agree": 7, "disagree": 0}, "on_each_pair's_order": {"agree": 21, "disagree": 0}, "mean_difference": 0.0214, "mean_absolute_difference_as_percent_of_the_mean_size": 0.2, "mean_absolute_difference_in_changes_between_members_as_percent_of_their_mean_size": 3.3}, "PBEsol against r²SCAN+rVV10": {"on_each_member's_sign": {"agree": 7, "disagree": 0}, "on_each_pair's_order": {"agree": 21, "disagree": 0}, "mean_difference": 0.706, "mean_absolute_difference_as_percent_of_the_mean_size": 7.1, "mean_absolute_difference_in_changes_between_members_as_percent_of_their_mean_size": 18.6}, "LDA against r²SCAN+rVV10": {"on_each_member's_sign": {"agree": 7, "disagree": 0}, "on_each_pair's_order": {"agree": 21, "disagree": 0}, "mean_difference": 0.44, "mean_absolute_difference_as_percent_of_the_mean_size": 4.4, "mean_absolute_difference_in_changes_between_members_as_percent_of_their_mean_size": 15.9}}}, {"quantity": "the wurtzite phase's e33, in C/m²", "methods_and_checks": ["DFT, for one domain at 0 K, from structures that the learned potential PET-MAD proposed. Each functional has its own relaxations. Against measurements, the constants e of stress-free cells in r²SCAN+rVV10 had errors of −13 to +24% (14 values) in AlN and its alloys."], "members": [{"member": "-3%", "r²SCAN+rVV10": 1.08, "r²SCAN": 1.04, "PBEsol": 1.12, "LDA": 1.17}, {"member": "-2%", "r²SCAN+rVV10": 1.28, "r²SCAN": 1.24, "PBEsol": 1.33, "LDA": 1.39}, {"member": "-1%", "r²SCAN+rVV10": 1.49, "r²SCAN": 1.44, "PBEsol": 1.55, "LDA": 1.61}, {"member": "0%", "r²SCAN+rVV10": 1.71, "r²SCAN": 1.65, "PBEsol": 1.78, "LDA": 1.85}, {"member": "1%", "r²SCAN+rVV10": 1.92, "r²SCAN": 1.87, "PBEsol": 2.02, "LDA": 2.09}, {"member": "2%", "r²SCAN+rVV10": 2.15, "r²SCAN": 2.09, "PBEsol": 2.27, "LDA": 2.35}, {"member": "3%", "r²SCAN+rVV10": 2.39, "r²SCAN": 2.33, "PBEsol": 2.55, "LDA": 2.63}], "agreement": {"margin": 0.015, "all methods": {"on_each_member's_sign": {"agree": 7, "disagree": 0}, "on_each_pair's_order": {"agree": 21, "disagree": 0}}, "r²SCAN against r²SCAN+rVV10": {"on_each_member's_sign": {"agree": 7, "disagree": 0}, "on_each_pair's_order": {"agree": 21, "disagree": 0}, "mean_difference": -0.0514, "mean_absolute_difference_as_percent_of_the_mean_size": 3.0, "mean_absolute_difference_in_changes_between_members_as_percent_of_their_mean_size": 1.8}, "PBEsol against r²SCAN+rVV10": {"on_each_member's_sign": {"agree": 7, "disagree": 0}, "on_each_pair's_order": {"agree": 21, "disagree": 0}, "mean_difference": 0.0857, "mean_absolute_difference_as_percent_of_the_mean_size": 5.0, "mean_absolute_difference_in_changes_between_members_as_percent_of_their_mean_size": 8.9}, "LDA against r²SCAN+rVV10": {"on_each_member's_sign": {"agree": 7, "disagree": 0}, "on_each_pair's_order": {"agree": 21, "disagree": 0}, "mean_difference": 0.153, "mean_absolute_difference_as_percent_of_the_mean_size": 8.9, "mean_absolute_difference_in_changes_between_members_as_percent_of_their_mean_size": 11.1}}}, {"quantity": "the wurtzite phase's d33 with its plane clamped, in pm/V", "methods_and_checks": ["DFT, for one domain at 0 K, from structures that the learned potential PET-MAD proposed. Each functional has its own relaxations. Against measurements, the constants d of stress-free cells in r²SCAN+rVV10 had errors of −22 to +28% (9 values) in AlN and its alloys."], "members": [{"member": "-3%", "r²SCAN+rVV10": 2.63, "r²SCAN": 2.54, "PBEsol": 2.93, "LDA": 2.94}, {"member": "-2%", "r²SCAN+rVV10": 3.36, "r²SCAN": 3.25, "PBEsol": 3.75, "LDA": 3.74}, {"member": "-1%", "r²SCAN+rVV10": 4.2, "r²SCAN": 4.07, "PBEsol": 4.72, "LDA": 4.7}, {"member": "0%", "r²SCAN+rVV10": 5.17, "r²SCAN": 5.01, "PBEsol": 5.88, "LDA": 5.84}, {"member": "1%", "r²SCAN+rVV10": 6.3, "r²SCAN": 6.12, "PBEsol": 7.27, "LDA": 7.22}, {"member": "2%", "r²SCAN+rVV10": 7.67, "r²SCAN": 7.44, "PBEsol": 8.99, "LDA": 8.92}, {"member": "3%", "r²SCAN+rVV10": 9.4, "r²SCAN": 9.09, "PBEsol": 11.26, "LDA": 11.17}], "agreement": {"margin": 0.05, "all methods": {"on_each_member's_sign": {"agree": 7, "disagree": 0}, "on_each_pair's_order": {"agree": 21, "disagree": 0}}, "r²SCAN against r²SCAN+rVV10": {"on_each_member's_sign": {"agree": 7, "disagree": 0}, "on_each_pair's_order": {"agree": 21, "disagree": 0}, "mean_difference": -0.173, "mean_absolute_difference_as_percent_of_the_mean_size": 3.1, "mean_absolute_difference_in_changes_between_members_as_percent_of_their_mean_size": 3.1}, "PBEsol against r²SCAN+rVV10": {"on_each_member's_sign": {"agree": 7, "disagree": 0}, "on_each_pair's_order": {"agree": 21, "disagree": 0}, "mean_difference": 0.867, "mean_absolute_difference_as_percent_of_the_mean_size": 15.7, "mean_absolute_difference_in_changes_between_members_as_percent_of_their_mean_size": 22.5}, "LDA against r²SCAN+rVV10": {"on_each_member's_sign": {"agree": 7, "disagree": 0}, "on_each_pair's_order": {"agree": 21, "disagree": 0}, "mean_difference": 0.829, "mean_absolute_difference_as_percent_of_the_mean_size": 15.0, "mean_absolute_difference_in_changes_between_members_as_percent_of_their_mean_size": 21.1}}}, {"quantity": "the wurtzite phase's thickness coupling kt², in %", "methods_and_checks": ["DFT, for one domain at 0 K, from structures that the learned potential PET-MAD proposed. Each functional has its own relaxations. Against measurements, the coupling of stress-free cells in r²SCAN+rVV10 had errors of −4 to +94% (7 values) in AlN and its alloys."], "members": [{"member": "-3%", "r²SCAN+rVV10": 3.4, "r²SCAN": 3.1, "PBEsol": 3.6, "LDA": 3.9}, {"member": "-2%", "r²SCAN+rVV10": 4.9, "r²SCAN": 4.6, "PBEsol": 5.3, "LDA": 5.7}, {"member": "-1%", "r²SCAN+rVV10": 6.8, "r²SCAN": 6.4, "PBEsol": 7.4, "LDA": 7.9}, {"member": "0%", "r²SCAN+rVV10": 9.1, "r²SCAN": 8.6, "PBEsol": 10.0, "LDA": 10.6}, {"member": "1%", "r²SCAN+rVV10": 11.8, "r²SCAN": 11.2, "PBEsol": 13.2, "LDA": 13.8}, {"member": "2%", "r²SCAN+rVV10": 15.0, "r²SCAN": 14.3, "PBEsol": 16.9, "LDA": 17.7}, {"member": "3%", "r²SCAN+rVV10": 19.0, "r²SCAN": 18.1, "PBEsol": 21.6, "LDA": 22.4}], "agreement": {"margin": 0.15, "all methods": {"on_each_member's_sign": {"agree": 7, "disagree": 0}, "on_each_pair's_order": {"agree": 21, "disagree": 0}}, "r²SCAN against r²SCAN+rVV10": {"on_each_member's_sign": {"agree": 7, "disagree": 0}, "on_each_pair's_order": {"agree": 21, "disagree": 0}, "mean_difference": -0.529, "mean_absolute_difference_as_percent_of_the_mean_size": 5.3, "mean_absolute_difference_in_changes_between_members_as_percent_of_their_mean_size": 3.9}, "PBEsol against r²SCAN+rVV10": {"on_each_member's_sign": {"agree": 7, "disagree": 0}, "on_each_pair's_order": {"agree": 21, "disagree": 0}, "mean_difference": 1.14, "mean_absolute_difference_as_percent_of_the_mean_size": 11.4, "mean_absolute_difference_in_changes_between_members_as_percent_of_their_mean_size": 15.3}, "LDA against r²SCAN+rVV10": {"on_each_member's_sign": {"agree": 7, "disagree": 0}, "on_each_pair's_order": {"agree": 21, "disagree": 0}, "mean_difference": 1.71, "mean_absolute_difference_as_percent_of_the_mean_size": 17.1, "mean_absolute_difference_in_changes_between_members_as_percent_of_their_mean_size": 18.6}}}, {"quantity": "the wurtzite phase's C33, in GPa", "methods_and_checks": ["DFT, for one domain at 0 K, from structures that the learned potential PET-MAD proposed. Each functional has its own relaxations. Against measurements, the stiffness of stress-free cells in r²SCAN+rVV10 had errors of −16 to +14% (19 values) in AlN and its alloys."], "members": [{"member": "-3%", "r²SCAN+rVV10": 409.0, "r²SCAN": 408.0, "PBEsol": 381.0, "LDA": 400.0}, {"member": "-2%", "r²SCAN+rVV10": 382.0, "r²SCAN": 381.0, "PBEsol": 354.0, "LDA": 371.0}, {"member": "-1%", "r²SCAN+rVV10": 355.0, "r²SCAN": 355.0, "PBEsol": 328.0, "LDA": 343.0}, {"member": "0%", "r²SCAN+rVV10": 330.0, "r²SCAN": 330.0, "PBEsol": 303.0, "LDA": 317.0}, {"member": "1%", "r²SCAN+rVV10": 305.0, "r²SCAN": 306.0, "PBEsol": 278.0, "LDA": 290.0}, {"member": "2%", "r²SCAN+rVV10": 280.0, "r²SCAN": 281.0, "PBEsol": 253.0, "LDA": 264.0}, {"member": "3%", "r²SCAN+rVV10": 254.0, "r²SCAN": 256.0, "PBEsol": 226.0, "LDA": 235.0}], "agreement": {"margin": 1.5, "all methods": {"on_each_member's_sign": {"agree": 7, "disagree": 0}, "on_each_pair's_order": {"agree": 21, "disagree": 0}}, "r²SCAN against r²SCAN+rVV10": {"on_each_member's_sign": {"agree": 7, "disagree": 0}, "on_each_pair's_order": {"agree": 21, "disagree": 0}, "mean_difference": 0.286, "mean_absolute_difference_as_percent_of_the_mean_size": 0.3, "mean_absolute_difference_in_changes_between_members_as_percent_of_their_mean_size": 1.9}, "PBEsol against r²SCAN+rVV10": {"on_each_member's_sign": {"agree": 7, "disagree": 0}, "on_each_pair's_order": {"agree": 21, "disagree": 0}, "mean_difference": -27.4, "mean_absolute_difference_as_percent_of_the_mean_size": 8.3, "mean_absolute_difference_in_changes_between_members_as_percent_of_their_mean_size": 0.8}, "LDA against r²SCAN+rVV10": {"on_each_member's_sign": {"agree": 7, "disagree": 0}, "on_each_pair's_order": {"agree": 21, "disagree": 0}, "mean_difference": -13.6, "mean_absolute_difference_as_percent_of_the_mean_size": 4.1, "mean_absolute_difference_in_changes_between_members_as_percent_of_their_mean_size": 6.0}}}]}